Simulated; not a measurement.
{"series": "N2H4* → NH2NH* + H* on Ir(211)", "what_changes": "the layer that covers the face", "about": "These values are gathered from the members' own records, and the series may have further members that aren't given here. A pair of members is compared in the methods that have both. The methods disagree on it if two put it in opposite orders, each by more than any stated margin, and it's otherwise too close to tell if one is within that margin. Signs are counted likewise. A percentage is null where the mean size is within the margin. Agreement between methods doesn't show that they're right.", "quantities": [{"quantity": "the top above the free molecule, in eV", "methods_and_checks": ["Plane-wave PAW DFT. rev-vdW-DF2 made the structures and vibrations, from starts that learned potentials proposed, and r²SCAN+rVV10, optB88-vdW and RPBE are single points on those structures. optB88-vdW is close kin to rev-vdW-DF2, so their agreement shows little. RPBE has no dispersion, so it binds large fragments too weakly, to the slab and to each other. A star marks what is adsorbed. Energies are electronic, with no zero-point energy unless they say so. PET-MAD ran with D3 dispersion. A covered cell keeps its whole layer, and no barrier to getting through that is counted. Against 15 barriers of small molecules on Ru, Rh, Ir and NiAl, derived from measurements (three are those of functionals that match molecular beams, one of them RPBE), the mean absolute error was 0.41 eV (46% of the mean size) in rev-vdW-DF2, 0.50 (55%) in r²SCAN+rVV10, 0.35 (39%) in optB88-vdW and 0.16 (18%) in RPBE. On average rev-vdW-DF2 put the 7 from the gas 0.56 eV (77%) too low, the 5 splittings on the surface 0.29 eV (31%) too low and the 3 recombinations 0.28 eV (22%) too high. In rev-vdW-DF2, 29 differences between them of over 0.2 eV (0.87 on average) were 58% off, and 86% had the right sign. So rev-vdW-DF2 missed our pass mark (0.2 eV and 25%, with differences under 50% off and 85% right in sign). RPBE met it. Trends between faces are barely tested. No measured case had a halogen, a precursor or a large ligand, or was on Mo or a silicide. That check is of clean faces. Among spectators only two values were checked, water's binding among O on Ru and CO's barrier to burning among O on Rh (with 0.44 of a layer, against the measured 0.5), and the mean absolute error was 0.18 eV (20% of the mean size) in rev-vdW-DF2, 0.33 (37%) in r²SCAN+rVV10, 0.18 (21%) in optB88-vdW and 0.27 (30%) in RPBE. These are too few for a pass."], "members": [{"member": "none", "rev-vdW-DF2": -1.42, "r²SCAN+rVV10": -1.64, "optB88-vdW": -1.31, "RPBE": -0.48}, {"member": "(Cp)*, 3 in the cell, or 1.6 a nm² (Cp is cyclopentadienyl, C5H5)", "note": "Its own record lists doubts.", "rev-vdW-DF2": -1.05, "r²SCAN+rVV10": -1.23, "optB88-vdW": -0.98, "RPBE": -0.04}, {"member": "(EtCp)*, 3 in the cell, or 1.6 a nm² (EtCp is ethylcyclopentadienyl, C7H9)", "note": "Its own record lists doubts.", "rev-vdW-DF2": -1.07, "r²SCAN+rVV10": -1.28, "optB88-vdW": -0.98, "RPBE": -0.05}, {"member": "(MeCp)*, 3 in the cell, or 1.6 a nm² (MeCp is methylcyclopentadienyl, C6H7)", "note": "Its own record lists doubts.", "rev-vdW-DF2": -1.09, "r²SCAN+rVV10": -1.31, "optB88-vdW": -0.99, "RPBE": -0.1}, {"member": "acac*, 3 in the cell, or 1.6 a nm² (acac is acetylacetonate, C5H7O2)", "note": "Its own record lists doubts. ", "rev-vdW-DF2": -1.36, "r²SCAN+rVV10": -1.54, "optB88-vdW": -1.26, "RPBE": -0.62}, {"member": "hfac*, 3 in the cell, or 1.6 a nm² (hfac is hexafluoroacetylacetonate, C5HO2F6)", "note": "Its own record lists doubts.", "rev-vdW-DF2": -1.76, "r²SCAN+rVV10": -1.95, "optB88-vdW": -1.62, "RPBE": -0.9}, {"member": "CH2CHCH2*, 2 in the cell, or 1.8 a nm²", "note": "Its own record lists doubts.", "rev-vdW-DF2": -1.03, "r²SCAN+rVV10": -1.22, "optB88-vdW": -0.94, "RPBE": 0.02}, {"member": "NH*, 10 in the cell, or 9.1 a nm²", "note": "Its own record lists doubts. ", "rev-vdW-DF2": 0.09, "r²SCAN+rVV10": -0.02, "optB88-vdW": 0.08, "RPBE": 1.03}, {"member": "F*, 14 in the cell, or 12.8 a nm²", "note": "Its own record lists doubts.", "rev-vdW-DF2": -1.91, "r²SCAN+rVV10": -1.86, "optB88-vdW": -1.78, "RPBE": -0.67}], "agreement": {"margin": 0.05, "all methods but RPBE": {"on_each_member's_sign": {"agree": 8, "disagree": 0, "too_close_to_tell": 1}, "on_each_pair's_order": {"agree": 28, "disagree": 1, "too_close_to_tell": 7}}, "all methods": {"on_each_member's_sign": {"agree": 5, "disagree": 0, "too_close_to_tell": 4}, "on_each_pair's_order": {"agree": 27, "disagree": 2, "too_close_to_tell": 7}}, "r²SCAN+rVV10 against rev-vdW-DF2": {"on_each_member's_sign": {"agree": 8, "disagree": 0, "too_close_to_tell": 1}, "on_each_pair's_order": {"agree": 30, "disagree": 1, "too_close_to_tell": 5}, "mean_difference": -0.161, "mean_absolute_difference_as_percent_of_the_mean_size": 14.4, "mean_absolute_difference_in_changes_between_members_as_percent_of_their_mean_size": 13.2}, "optB88-vdW against rev-vdW-DF2": {"on_each_member's_sign": {"agree": 9, "disagree": 0}, "on_each_pair's_order": {"agree": 29, "disagree": 0, "too_close_to_tell": 7}, "mean_difference": 0.0911, "mean_absolute_difference_as_percent_of_the_mean_size": 7.8, "mean_absolute_difference_in_changes_between_members_as_percent_of_their_mean_size": 7.4}, "RPBE against rev-vdW-DF2": {"on_each_member's_sign": {"agree": 6, "disagree": 0, "too_close_to_tell": 3}, "on_each_pair's_order": {"agree": 28, "disagree": 2, "too_close_to_tell": 6}, "mean_difference": 0.977, "mean_absolute_difference_as_percent_of_the_mean_size": 81.5, "mean_absolute_difference_in_changes_between_members_as_percent_of_their_mean_size": 25.0}}}]}